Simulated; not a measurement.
{"formula": "ZrIr2Zn", "space_group": "P4/mmm", "property": "electric field gradients and quadrupole couplings", "method": {"name": "r²SCAN", "program": "dft", "known_error": "These runs use's own PAW data, which differ from the ground state's."}, "notes": ["The gradients are for atoms at rest. Vzz is the tensor's principal value of largest size. A coupling is the size of eQVzz/h, for the isotope's tabulated quadrupole moment Q (Stone, IAEA, INDC(NDS)-0833, 2021).", "Spin–orbit coupling is left out, which can move the gradients at and beside Ir. In our tests it moved some heavy elements' by next to nothing, and Bi's in Bi₂Se₃ by over half."], "caution": "Some of these results are doubtful; see the notes after them.", "values": {"sites": {"Zr": {"Vzz_1e21_V_per_m2": -3.19, "asymmetry": 0.0, "isotope": "91Zr", "quadrupole_coupling_size_MHz": 13.6, "highest_NQR_line_MHz": 4.07}, "Ir": {"Vzz_1e21_V_per_m2": 22.7, "asymmetry": 0.18, "Vzz_axis": "along c", "isotope": "191Ir", "quadrupole_coupling_size_MHz": 448, "highest_NQR_line_MHz": 225}, "Zn": {"Vzz_1e21_V_per_m2": -0.2, "asymmetry": 0.0, "isotope": "67Zn", "quadrupole_coupling_size_MHz": 0.593, "highest_NQR_line_MHz": 0.178}}}, "structure": {"cell": {"a": 4.179, "c": 3.551}, "sites": [["Zr", "1a", 0, 0, 0], ["Ir", "2e", 0, 0.5, 0.5], ["Zn", "1c", 0.5, 0.5, 0]], "relaxed_in": "r²SCAN", "starting_structure": "a calculated one from the Open Quantum Materials Database"}, "ground_state": {"method": "r²SCAN", "program": "dft", "energy_above_hull_meV_per_atom": 0, "magnetic_order": "none"}, "notes_on_the_results": {"notes": ["By Löwdin's projections in the DFT code, Ir's d orbitals hold 8.20 electrons, and dxy + dx²−y² − (dxz + dyz)/2 − dz² is −0.07, with z along the axis of Vzz. These counts move charge from anions to cations, so they compare only between sites with like neighbours, and to about 0.03 electron. A positive imbalance makes Vzz more positive, but uneven p orbitals, which aren't counted, often outweigh it.", "The gradient at Ir is less sure than the known error says.", "At Zr and Zn, a coarser mesh of k-points may change the gradient by up to a quarter, or by 0.04 × 10²¹ V/m² where it is small."]}, "run_times": {"this_property": ["r²SCAN single point with electric field gradients (4 atoms, 15,884 k-points): 2.4 min on 4 vCPUs (Intel Xeon).", "r²SCAN single point with electric field gradients on a coarser k-mesh as a check (4 atoms, 6,300 k-points): 18 s on 4 vCPUs (Intel Xeon).", "r²SCAN single point (4 atoms, 3,146 k-points): 16 s on 4 vCPUs (AMD EPYC).", "Together these used 12 vCPU-minutes."]}}